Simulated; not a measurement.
{"formula": "AgC6F5", "space_group": "Cmcm", "property": "point defect", "of": {"defect": "C vacancy", "site": ["C", "4c", 0, 0.4008, 0.25]}, "method": {"name": "HSE06 supercell at one k-point, with the atoms held where r²SCAN+rVV10 left them after a search in PBEsol, and corrected for its size", "program": "VASP 6.6.1, with our DFT code for the band gap and the permittivities, and pydefect 0.10.1 for the correction"}, "notes": ["Charges from +2 to −2 were calculated, in a supercell of 96 atoms whose images lie 11.0 Å apart. There, at one mean-value k-point, away from Γ, VASP relaxed 17 defect structures with PBEsol, and then, with r²SCAN+rVV10, the best at each charge that the defect held. A relaxation stops, often at its first step in the second functional, once it is predicted to gain under 4 meV more in the first or 8 meV in the second, and that gain is counted. One that runs out of steps may have up to 50 meV left. The size correction (after Kumagai and Oba) uses a static permittivity of 3.0 to 4.1 by axis. Of three sites it is on the one that is lowest at a charge of 0, by 0.17 and 0.31 eV in PBEsol. Its other charges were started only there, and on another site its levels may differ. Of the four sites that C has, only three were calculated.", "Each charge's spin was chosen at a k-point that splits degenerate levels, and in PBEsol unless another came close there, so a higher one may be the true one. Only the nearest neighbours are listed, so longer bonds may be left out.", "The remaining notes are on the crystal's structure and ground state.", "r²SCAN+rVV10 puts Cu's and Ag's filled d levels too high, so such a compound's gap is typically 1 to 2 eV too narrow, and can close."], "caution": "Some of these results are doubtful; see the notes after them.", "structure": {"cell": {"a": 9.677, "b": 11.279, "c": 5.517}, "sites": [["Ag", "4a", 0, 0, 0], ["C", "4c", 0, 0.1503, 0.25], ["C", "4c", 0, 0.4008, 0.25], ["C", "8g", 0.1216, 0.2168, 0.25], ["C", "8g", 0.1239, 0.3393, 0.25], ["F", "4c", 0, 0.5186, 0.25], ["F", "8g", 0.2429, 0.3996, 0.25], ["F", "8g", 0.245, 0.1619, 0.25]], "relaxed_in": "r²SCAN+rVV10", "starting_structure": "a measured one from the Crystallography Open Database"}, "values": {"host_band_gap_eV": 4.0, "stable_charges": [0, -1, -2], "further_charges_may_be_stable": true, "transition_levels": [{"charges": "0/-1", "above_valence_band_eV": 2.17, "below_conduction_band_eV": 1.82}, {"charges": "-1/-2", "above_valence_band_eV": 3.6, "below_conduction_band_eV": 0.4}]}, "ground_state": {"method": "r²SCAN+rVV10", "program": "our DFT code", "energy_above_hull_meV_per_atom": 391, "magnetic_order": "none"}, "notes_on_the_results": {"notes": ["VASP then ran HSE06 on four of the defect's structures and on the perfect cell, with the atoms held. Those are the states that were stable in r²SCAN or might become so, and the hybrid hasn't tested any other charge. The valence-band top is the perfect cell's highest level, moved by r²SCAN's step from its k-point to the true top, and the gap of 4.0 eV is HSE06's by our DFT code.", "A carrier is widely spread in the hybrid. In so small a cell its exchange with itself and the size correction then make its level too deep, so that isn't settled.", "A charge of +1 isn't counted, since its last carriers are probably the band's own, which only so small a cell holds near the defect.", "As the Fermi level rises through the gap, the defect's charge seems to go from +1 to 0, then −1, then −2. (+1/0) isn't settled, and came out 0.18 eV above the valence-band top and 3.81 eV below the conduction-band bottom. (0/−1) lies 2.17 eV above the valence-band top and 1.82 eV below the conduction-band bottom. (−1/−2) lies 3.60 eV above the valence-band top and 0.40 eV below the conduction-band bottom.", "Counting from the valence-band top, the study from r²SCAN+rVV10's energies, in the same gap, has (0/−1) at 2.11 eV; (−1/−2) at 3.54 eV.", "At a charge of 0, with two unpaired electrons and 59% of the atoms' spin on five C, one F atom nearby moves 1.1 Å away from the site, and then has 1 C at 1.41 Å, while 2 other F atoms move 1.0 Å towards the site, and 4 atoms have between them formed 1 C–C bond of 1.37 Å and 1 C–F bond of 1.41 Å. At a charge of −1, with one unpaired electron and 62% of the atoms' spin on two C, one F atom nearby moves 1.0 Å away from the site, and then has 1 C at 1.46 Å, while 2 other F atoms move 1.0 Å towards the site, and 4 atoms have between them formed 1 C–C bond of 1.37 Å and 1 C–F bond of 1.46 Å. At a charge of +1, with one unpaired electron and 52% of the atoms' spin on five C, one F atom nearby moves 1.1 Å away from the site, and then has 1 C at 1.39 Å, while 2 other F atoms move 1.0 Å towards the site, and 4 atoms have between them formed 1 C–C bond of 1.39 Å and 1 C–F bond of 1.39 Å. At a charge of −2, one F atom nearby moves 1.0 Å away from the site, and then has 1 C at 1.43 Å, while 2 other F atoms move 1.0 Å towards the site, and 4 atoms have between them formed 1 C–C bond of 1.43 Å and 1 C–F bond of 1.43 Å.", "At a charge of 0, HSE06 leaves a force of 1.0 eV/Å, net of any in the perfect cell, on an atom, so that state might gain up to some tenths of an eV by relaxing. At a charge of +1 a carrier has a wide orbital, which in so small a cell gains up to 0.11 eV too much by exchange with itself, so it may be bound that much less.", "The study in r²SCAN has these doubts, which the hybrid hasn't tested. A separate search, for the crystal's doping limits, found this defect lower, with a formation energy at the valence-band top of 3.87 eV at a charge of −1 and 7.37 eV at −2, though perhaps on another site. So a stable charge or a level may be missing or wrong here.", "HSE06 often makes so wide a gap too narrow, by a few tenths of an eV or, in the widest, by over 2 eV, so levels may lie further from one edge or both than is given, and one just inside the true gap may be missed."], "on_the_method": {"known_error": "This sort of defect wasn't checked systematically, but donors' levels deeper than 0.1 eV were 0.3 eV from measured ones on average, and anion vacancies' 0.5 eV."}}, "run_times": {"this_property": ["Our DFT code, r²SCAN single point, 2 runs (24 atoms): 12 s (32 k-points) and 21 s (128 k-points) on 4 vCPUs (AMD EPYC).", "Our DFT code, r²SCAN single point with band energies (24 atoms, 32 k-points, bands at 56 k-points): 11 s on 16 vCPUs (AMD EPYC).", "Our DFT code, r²SCAN single point with band energies, 2 runs (24 atoms, 32 k-points): 14 s (bands at 15 k-points) and 16 s (bands at 21 k-points) on 4 vCPUs (AMD EPYC).", "Our DFT code, HSE06 single point with band energies (24 atoms, 16 k-points, bands at 2 k-points): 45 s on 16 vCPUs (AMD EPYC).", "Our DFT code, r²SCAN single point with band energies (24 atoms, 64 k-points, bands at 4 k-points): 19 s on 4 vCPUs (AMD EPYC).", "Our DFT code, r²SCAN DFPT Γ-point phonons, permittivity and Born charges with their ground state (24 atoms, 32 k-points, further k-points of its own for the field's response): 47 s on 16 vCPUs (AMD EPYC).", "pydefect, finite-size charge corrections, 18 runs: 2 to 3 s each on 4 vCPUs (AMD EPYC), summing to 41 s.", "Its runs, timed or not, include those on the perfect crystal, and the semilocal search for the defect's structures."]}}